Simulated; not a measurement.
{"step": "Si(CH3)(N(CH3)2)* → SiN(CH3)2* + CH3*", "face": "Mo(110)", "about": "Part of a network of reactions for the thermal atomic layer deposition of Mo on itself. The slab was cut from the crystal at rev-vdW-DF2's lattice (a = 3.149 Å), and is 6.7 Å thick, with its lowest 50% of atoms held. In rev-vdW-DF2's tests of this slab with Cl, CO and an adatom, a finer k-mesh than the energies' moved an energy of adsorption by up to 0.03 eV (1.5%), a wider cell (where the site was the same) by 0.02 eV (0.8%), and more held layers by 0.02 eV (0.9%), where the percentages are of those energies' mean size. ", "method": "Plane-wave PAW DFT in our DFT code. rev-vdW-DF2 made the structures and vibrations, from starts that learned potentials proposed, and r²SCAN+rVV10, optB88-vdW and RPBE are single points on those structures. optB88-vdW is close kin to rev-vdW-DF2, so their agreement shows little, and RPBE has no dispersion, so it binds large fragments too weakly. A star marks what is adsorbed. Each fragment is alone in its cell on a clean face, where a film that grows is crowded and rough. Energies are electronic, with no zero-point energy unless they say so. The slab is Mo64, with its lowest 32 atoms held, in a cell of 1.12 nm² by 25 Å, with a dipole correction. Its k-mesh is 2×2 shifted for structures and 3×3 for energies, which are extrapolated from a Gaussian smearing of 0.2 eV. Each energy had a search for lower electronic states. rev-vdW-DF2's also tested for a magnet, and the other methods have spin only where it found one. Wavenumbers are with the slab held still, so by the reduced mass the stretch of a bond to one of its atoms is too low, by up to about half where that atom is much the lighter. Reactants and products are each at their lowest found, and apart, from runs that aren't among those timed here. Atoms count as bonded within 1.22 times the sum of their covalent radii plus 0.1 Å, and hollows of different stacking aren't told apart.", "search": "The learned potential PET-MAD began 18 scans and 40 guesses with the bonds half made, and refined the lowest, which it also tried at 24 other places. Another learned potential climbed from 32 copies of the lowest tops. DFT tried 4 of the lowest paths, and a lower one may exist. Moves between sites and conformers are taken to be faster than the step. One calculator jumped between all these structures, which is the likely cause of any warning on its trajectory's energy.", "known_errors": ["Against 15 barriers of small molecules on Ru, Rh, Ir and NiAl, derived from measurements (three are those of functionals that match molecular beams, one of them RPBE), the mean absolute error was 0.41 eV (46% of the mean size) in rev-vdW-DF2, 0.50 (55%) in r²SCAN+rVV10, 0.35 (39%) in optB88-vdW and 0.16 (18%) in RPBE. On average rev-vdW-DF2 put the 7 from the gas 0.56 eV (77%) too low, the 5 splittings on the surface 0.29 eV (31%) too low and the 3 recombinations 0.28 eV (22%) too high. In rev-vdW-DF2, 29 differences between them of over 0.2 eV (0.87 on average) were 58% off, and 86% had the right sign. So rev-vdW-DF2 missed our pass mark (0.2 eV and 25%, with differences under 50% off and 85% right in sign). RPBE met it. Trends between faces are barely tested. No measured case had a halogen, a precursor or a large ligand, or was on Mo or a silicide.", "A random 162 steps were searched again on PET-MAD alone, about three times as hard and from another seed. In rev-vdW-DF2 its top was over 0.1 eV lower (about 14% of a typical barrier) in 24, and that much higher in 11. Only 10 of the lower ones were converged saddles that lead to the products, and those were at most 0.5 eV lower.", "As a test of the program alone, VASP made r²SCAN+rVV10 single points on the same structures for 1099 steps of smaller fragments without spin. Its barriers differed from our DFT code's by a mean 0.004 eV (0.6% of their mean size), and by at most 0.03."], "outcome": "The top is a saddle that was converged on DFT's forces, with a negative curvature along its mode. DFT relaxations from its two sides gave the structures before and after it. Those could stop at 0.05 eV/Å, so either may be a shelf and no true minimum.", "top_above_the_reactants_eV": {"rev-vdW-DF2": 0.94, "r²SCAN+rVV10": 0.92, "optB88-vdW": 1.02, "RPBE": 0.82, "range": "0.20 eV, 22% of their mean size (0.10 eV without RPBE)"}, "reaction_energy_eV": {"rev-vdW-DF2": -0.23, "r²SCAN+rVV10": -0.31, "optB88-vdW": -0.15, "RPBE": -0.43, "range": "0.28 eV, 100% of their mean size (0.16 eV without RPBE)", "signs": "agree"}, "rates": {"about": "By transition-state theory, at kT/h over the highest in free energy of the top and the two sides, with no tunnelling, diffusion or count of equivalent paths. Where two fragments meet, a constant is per site, and is to be multiplied by both coverages. The adsorbate's atoms vibrate harmonically on a rigid slab, with imaginary modes and those under 50 cm⁻¹ raised to that, which understates the entropy of what is loosely bound.", "°C": [200, 300, 400], "forward": {"rev-vdW-DF2_zero_point_change_to_the_top_eV": -0.08, "rev-vdW-DF2_prefactor_over_the_top_at_300_°C_per_s": "1.4e+13", "log10_rate_constant_per_s": {"rev-vdW-DF2": [3.9, 5.5, 6.7], "r²SCAN+rVV10": [4.1, 5.7, 6.9], "optB88-vdW": [3.1, 4.9, 6.1], "RPBE": [5.2, 6.6, 7.7], "range": [2.1, 1.7, 1.6], "range_without_RPBE": [1.0, 0.8, 0.8]}}, "backward": {"rev-vdW-DF2_zero_point_change_to_the_top_eV": -0.01, "rev-vdW-DF2_prefactor_over_the_top_at_300_°C_per_s": "3.7e+12", "log10_rate_constant_per_s": {"rev-vdW-DF2": [0.2, 2.4, 3.9], "r²SCAN+rVV10": [-0.5, 1.8, 3.4], "optB88-vdW": [0.2, 2.4, 3.9], "RPBE": [-0.6, 1.7, 3.3], "range": [0.8, 0.7, 0.6], "range_without_RPBE": [0.7, 0.6, 0.5]}}}, "in_rev-vdW-DF2": {"apart": {"Si(CH3)(N(CH3)2)*": "Si to 4 Mo; N to 1 Mo", "CH3*": "C to 3 Mo", "SiN(CH3)2*": "Si to 4 Mo"}, "along_the_path": {"before": {"eV_against_the_top_on_the_structures_mesh": -0.62, "parting_C1–Si5_Å": 1.91, "bonded": "Si to 3 Mo; N to 1 Mo"}, "top": {"eV_against_the_top_on_the_structures_mesh": 0.0, "parting_C1–Si5_Å": 2.23, "bonded": "C to 2 Mo; H to 1 Mo; Si to 4 Mo"}, "after": {"eV_against_the_top_on_the_structures_mesh": -1.19, "parting_C1–Si5_Å": 4.83, "bonded": "C to 3 Mo; Si to 4 Mo"}}, "at_the_top": {"bonds_to_the_slab_Å": {"C1–Mo(s)": [2.45, 2.54], "H3–Mo(s)": [2.11], "Si5–Mo(s)": [2.44, 2.53, 2.66, 3.14]}, "own_bonds_Å": {"C1–H3": 1.14, "C1–Si5": 2.23, "Si5–N6": 1.72, "N6–C7": 1.46, "N6–C11": 1.45}, "bader_charge_e": -0.43, "bader_charges_e": {"C1": -0.61, "Si5": 0.87, "N6": -1.45, "C7": 0.35, "C11": 0.34}, "work_function_eV": {"clean": 4.84, "with_it": 4.03}, "d_band_centre_of_the_bonded_atoms_when_clean_eV": -0.21, "largest_move_of_a_slab_atom_Å": 0.1, "wavenumbers_cm-1": "184i 43 71 81 100 142 173 193 208 236 262 280 328 354 389 501 667 724 970 1052 1074 1120 1165 1176 1267 1296 1395 1416 1420 1426 1434 1445 1466 2471 2697 2884 2890 2922 2927 2934 2992 2999", "structure_Å": "C1 0.00 0.00 2.08; H2 0.05 -0.32 3.14; H3 -1.10 0.30 1.99; H4 0.58 0.96 2.10; Si5 0.51 -2.16 1.87; N6 0.93 -2.55 3.49; C7 0.42 -3.75 4.14; H8 -0.30 -4.26 3.47; H9 -0.11 -3.49 5.08; H10 1.23 -4.45 4.37; C11 1.92 -1.82 4.26; H12 2.36 -1.01 3.66; H13 1.48 -1.39 5.18; H14 2.75 -2.49 4.56; Mo(s) -1.50 -0.52 0.09; Mo(s) 1.26 -0.56 0.06; Mo(s) -0.66 -3.17 -0.01; Mo(s) 2.19 -3.13 0.04"}}, "run_times": ["a search for a fragment's poses with the learned potential PET-MAD (78 atoms): 385 s on 16 vCPUs (Intel Xeon).", "a search for a step's saddles with the learned potential PET-MAD (78 atoms): 847 s on 16 vCPUs (AMD EPYC).", "rev-vdW-DF2 search for a saddle and its ends in our DFT code, with the learned potential PET-MAD choosing the steps, 2 runs (78 atoms): 656 to 1,367 s each on 16 vCPUs (AMD EPYC, Intel Xeon).", "rev-vdW-DF2 relaxation of a slab in our DFT code (64 atoms): 29 s on 16 vCPUs (AMD EPYC).", "rev-vdW-DF2 single point on a slab in our DFT code, with a search for lower electronic states, 3 runs (64 to 78 atoms): 20 to 281 s each on 16 vCPUs (AMD EPYC).", "r²SCAN+rVV10 single point on a slab in our DFT code, with a search for lower electronic states, 2 runs (64 to 78 atoms): 166 to 621 s each on 16 vCPUs (AMD EPYC, Intel Xeon).", "optB88-vdW single point on a slab in our DFT code, with a search for lower electronic states, 2 runs (64 to 78 atoms): 41 to 195 s each on 16 vCPUs (AMD EPYC, Intel Xeon).", "RPBE single point on a slab in our DFT code, with a search for lower electronic states, 2 runs (64 to 78 atoms): 45 to 106 s each on 16 vCPUs (AMD EPYC).", "searches for saddles and their ends with a learned potential, and not DFT (78 atoms): 10 s on one shared H100.", "rev-vdW-DF2 force constants of an adsorbate by finite differences in our DFT code, 3 runs (78 atoms): 599 to 732 s each on 16 vCPUs (AMD EPYC, Intel Xeon)."]}